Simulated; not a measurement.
{"formula": "NaAuTe", "space_group": "P6_3/mmc", "property": "Mössbauer parameters", "of": {"nucleus": "197Au"}, "method": {"name": "r²SCAN+rVV10", "program": "dft", "known_error": "Those of linear gold(I) were 11 to 38% too small, and those of square-planar gold(III) up to 1.9 mm/s off, most of all where the measured one is near zero."}, "notes": ["Spin–orbit coupling is left out, which can move the gradients at and beside Au and Te. In our tests it moved some heavy elements' by next to nothing, and Bi's in Bi₂Se₃ by over half."], "caution": "The crystal's structure or ground state is in some doubt; see the notes after the results.", "values": {"sites": {"Au": {"isomer_shift_mm_per_s": null, "quadrupole_splitting_mm_per_s": 3.49, "Vzz_1e21_V_per_m2": 32.9, "asymmetry": 0, "Vzz_axis": "along c"}}}, "structure": {"cell": {"a": 4.651, "c": 8.244}, "sites": [["Na", "2a", 0, 0, 0], ["Au", "2c", "1/3", "2/3", 0.25], ["Te", "2d", "1/3", "2/3", 0.75]], "relaxed_in": "r²SCAN+rVV10", "starting_structure": "a measured one from the Crystallography Open Database"}, "ground_state": {"method": "r²SCAN+rVV10", "program": "dft", "energy_above_hull_meV_per_atom": 19, "magnetic_order": "none"}, "notes_on_the_results": {"notes": ["The parameters are for atoms at rest. Velocities are for the γ ray of 77.3 keV. The splitting has the sign of eQVzz, for the ground level's tabulated quadrupole moment Q of +547 mb (Stone, IAEA, INDC(NDS)-0833, 2021).", "At Au the isomer shift comes out as +1.36 mm/s.", "By Löwdin's projections in the DFT code, Au's d orbitals hold 9.80 electrons, and dxy + dx²−y² − (dxz + dyz)/2 − dz² is −0.06, with z along the axis of Vzz. These counts move charge from anions to cations, so they compare only between sites with like neighbours, and to about 0.03 electron. A positive imbalance makes Vzz more positive, but uneven p orbitals, which aren't counted, often outweigh it.", "The isomer shift is against a source in Pt, from the density at the nucleus by a straight line that is fitted to the measured shifts of 12 sites. It misses those by nearly a fifth of their range, so the shift isn't given as a value.", "The remaining notes are on the crystal's structure and ground state.", "The ground state's bands, in r²SCAN+rVV10, touch or overlap only slightly, and that functional can close a real gap."]}, "run_times": {"this_property": ["r²SCAN+rVV10 single point with electric field gradients (6 atoms, 3,000 k-points): 50 s on 4 vCPUs (Intel Xeon).", "r²SCAN+rVV10 single point with electric field gradients on a coarser k-mesh as a check (6 atoms, 1,568 k-points): 22 s on 4 vCPUs (Intel Xeon).", "r²SCAN+rVV10 single point (6 atoms, 726 k-points): 16 s on 4 vCPUs (AMD EPYC).", "Together these used 5.9 vCPU-minutes."]}}